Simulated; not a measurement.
{"property": "core-level binding energies and their shifts (XPS)", "surface": "bare CoSi₂(111), ending in a Si–Co–Si trilayer", "species": "EtOH (ethanol), adsorbed whole. Its O is bonded to 1 Si of the surface.", "structure_from": "r²SCAN+rVV10 in our DFT code relaxed it, after a search with a learned potential. It's the lowest structure found in which the adsorbate stays whole, and its reactions, which may lead lower, weren't searched for. In that functional it lies at -0.88 eV from the clean slab and the free adsorbate.", "series": ["Core levels after adsorption of water and the alcohols, ROH, on bare CoSi₂(111), ending in a Si–Co–Si trilayer, changing the group R", "Core levels after adsorption of ethyl compounds, EtX, on bare CoSi₂(111), ending in a Si–Co–Si trilayer, changing the head group X", "Core levels after adsorption of EtOH on bare silicides and aluminides, changing the compound"], "slab": "The slab was cut from the bulk crystal, with 3 Si–Co–Si trilayers. The lowest is held at the bulk's places. Here its cell has 54 Si, 27 Co, 2 C, O and 6 H in all, on 1.10 nm², which makes 0.91 of the added species per nm².", "definition": "A binding energy is the energy that takes one electron out of that atom's core shell, with the other electrons relaxed and the nuclei held, as in the main line of an X-ray photoelectron spectrum (XPS). It counts from the Fermi level. For a shift from a gas, the clean face's work function is added. A shift is this line less the other, so that a positive one is a higher binding energy. Its initial-state part is the change in the depth of the shell's Kohn–Sham level without a hole, and its final-state part is the rest, which is negative where the hole is better screened. Satellites, multiplets and vibrations are left out.", "method": "Plane-wave PAW DFT in VASP 6.6.1, in r²SCAN, RPBE and PBEsol, all on that one structure, with a cutoff of 450 eV, real-space projectors, Gaussian smearing of 0.15 eV, a shifted 3×3 mesh, and the Coulomb kernel cut off across the vacuum. The PAW files are Si_GW, Co, C, O and H. Each energy is the difference of two self-consistent total energies, with and without the hole (ΔSCF). The hole is spherical and has no spin, and the rest of the core is frozen. The runs have no spin. The electron goes to the Fermi level. Our own classical correction, for a charge and its mirror image with the calculated dipole, takes out the repulsion of the hole's periodic images. Charges are Bader's, from critic2, and count the hole's own. They're only a rough guide to a shift, since a hole makes its atom's basin swell, and the border between two atoms of one element moves easily. So a species' gain of Bader electrons overstates what the hole draws from the slab, most of all where its atom is bonded to the surface. A bond here is a distance within about 0.4 Å of the sum of two covalent radii.", "scale": "The calculation gives only differences, so each functional is made to match one measured line of each element, which no shift depends on: O 1s at 539.9 eV in H2O gas (as given by Ozaki et al., 2016); C 1s at 290.84 eV in CH4 gas (as given by Wang and Chong, 2025); Si 2p3/2 at 107.1 eV in SiH4 gas (our estimate from the 107.3 eV that Ozaki et al., 2016 give for Si 2p, which we take for the doublet's centre); Co 2p3/2 at 778.06 eV from the Fermi level in CoTe₂ (as given by Shelke et al., 2025).", "known_errors": "Our lab check was on faces of metals, clean and with atoms or small molecules. r²SCAN missed 19 measured shifts of the substrate's own top atoms by 0.07 eV on average, or 20% of their mean size (RPBE by 0.06 eV and PBEsol by 0.06 eV), and by 0.1 at most, and had the right sign in 15 of the 15 of 0.2 eV or more. It missed 34 binding energies by 0.20 eV on average, or 0.05% (RPBE by 0.26 eV and PBEsol by 0.27 eV), and by 0.7 at most. In a change of those from one species or surface to another it missed by 0.29 eV, or 23% of the changes' mean size. That met our own marks. It had no case like this one, with such a species on this sort of substrate, so these values' errors may be larger. The scale of Co is set in a metallic crystal, and carries over to other materials less well. On such scales r²SCAN's binding energies of gases were off from measurements by -0.1 to +0.1 eV for Sn, -1.2 to -0.3 eV for Ti, -1.1 to -0.3 eV for Cr, +0.3 to +0.4 eV for Fe and +0.2 to +0.9 eV for Co (at most 0.3%), and no other element was tested. A distance between such a line and another element's has that error too, and shifts between like compounds should be surer. On the molecules by which we chose the PAW files, r²SCAN's shifts differed on average from those of all-electron PySCF, whose whole core relaxes, by 0.03 eV for O (2%; 8 molecules; 0.05 eV in the final-state part alone), 0.05 eV for C (1%; 10 molecules; 0.03 eV in the final-state part alone), 0.18 eV for Si (7%; 6 molecules; 0.11 eV in the final-state part alone) and 0.04 eV for Co (5%; 2 molecules; 0.17 eV in the final-state part alone). In tests on Al, Cu or Ru, a line moved by 0.02 eV on average and 0.07 at most with the holes twice as far apart, at the same coverage (6 holes, in PBEsol); by 0.01 eV on average and 0.02 at most with a finer k-mesh (6 holes, in PBEsol); by 0.04 eV on average and 0.14 at most with a cutoff of 600 eV and exact projectors (6 holes, in r²SCAN). At the top of a tall species the holes' distance moved one by 0.11 eV. No thicker slab of a metal was tested. No shift of a surface species from a free molecule was checked against measurements, and such a one also has the error of the face's vacuum level. The lines are for this coverage, and include the field of the species in the other cells. In three PBEsol tests outside metals, a quarter of the coverage moved a line by 0.14 to 0.37 eV, or 14 to 27% of the species' change to the vacuum level. A line also depends on its structure: bonds 0.02 Å shorter moved one molecule's Hf 4f by 0.22 eV.", "substrate": {"about": "Its own lines are of a hole in a supercell of 81 atoms of the bulk crystal, at the slab's calculated lattice. The scales' crystals have lattices of their own, so even a pure metal's line can differ a little from the one that sets its scale.", "binding_energy_eV": {"Co 2p3/2": {"r²SCAN": 778.54, "RPBE": 778.61, "PBEsol": 778.59}, "Si 2p3/2": {"r²SCAN": 99.39, "RPBE": 99.5, "PBEsol": 99.58}}, "clean_face's_work_function_eV": {"r²SCAN": 5.29, "RPBE": 5.06, "PBEsol": 5.2}, "work_function_with_the_species_in_r²SCAN_eV": 4.06}, "lines": [{"line": "O 1s", "atom": "O1", "which_is": "O in EtOH, bonded to H and C, and to Si of the surface", "atoms_like_it_with_itself": 1, "bond_lengths_ang": {"H": [0.97], "C": [1.48], "surface Si": [1.88]}, "height_over_the_clean_face's_outermost_heavy_atom_ang": 1.8, "binding_energy_eV": {"r²SCAN": 534.15, "RPBE": 534.1, "PBEsol": 534.14}, "shifts": [{"from": "free EtOH's O bonded to H and C", "eV": {"r²SCAN": 0.68, "RPBE": 0.43, "PBEsol": 0.51}, "initial-state_part_in_r²SCAN_eV": 3.91, "final-state_part_in_r²SCAN_eV": -3.23}], "in_r²SCAN": {"bader_charge_without_and_with_the_hole_e": [-1.33, -0.91], "species'_gain_of_bader_electrons_with_the_hole": 0.41, "correction_for_the_hole's_images_already_included_eV": -0.03}}, {"line": "C 1s", "atom": "C2", "which_is": "C in EtOH, bonded to 2 H, O and C", "atoms_like_it_with_itself": 1, "bond_lengths_ang": {"H": [1.09, 1.09], "O": [1.48], "C": [1.5]}, "height_over_the_clean_face's_outermost_heavy_atom_ang": 2.7, "binding_energy_eV": {"r²SCAN": 286.86, "RPBE": 286.78, "PBEsol": 286.76}, "shifts": [{"from": "free EtOH's C bonded to 2 H, O and C", "eV": {"r²SCAN": -0.19, "RPBE": -0.42, "PBEsol": -0.4}, "initial-state_part_in_r²SCAN_eV": 2.29, "final-state_part_in_r²SCAN_eV": -2.48}], "in_r²SCAN": {"bader_charge_without_and_with_the_hole_e": [0.41, -0.69], "species'_gain_of_bader_electrons_with_the_hole": 0.48, "correction_for_the_hole's_images_already_included_eV": -0.07}}, {"line": "C 1s", "atom": "C3", "which_is": "C in EtOH, bonded to 3 H and C", "atoms_like_it_with_itself": 1, "bond_lengths_ang": {"H": [1.09, 1.09, 1.09], "C": [1.5]}, "height_over_the_clean_face's_outermost_heavy_atom_ang": 3.4, "doubt": "With a hole in every cell the work function is under 2 eV, so the species probably draws too many electrons. In one such test, putting the holes twice as far apart cut those by 30%, and the line by 0.11 eV.", "binding_energy_eV": {"r²SCAN": 285.55, "RPBE": 285.62, "PBEsol": 285.53}, "shifts": [{"from": "free EtOH's C bonded to 3 H and C", "eV": {"r²SCAN": 0.11, "RPBE": -0.03, "PBEsol": -0.04}, "initial-state_part_in_r²SCAN_eV": 1.94, "final-state_part_in_r²SCAN_eV": -1.83}], "in_r²SCAN": {"bader_charge_without_and_with_the_hole_e": [0.03, -1.12], "species'_gain_of_bader_electrons_with_the_hole": 0.29, "correction_for_the_hole's_images_already_included_eV": -0.2}}, {"line": "Si 2p3/2", "atom": "Si4", "which_is": "surface Si bonded to 3 Co and 3 Si, and to O of the species", "atoms_like_it_with_itself": 1, "bond_lengths_ang": {"Co": [2.26, 2.26, 2.27], "Si": [2.55, 2.56, 2.59], "species O": [1.88]}, "height_over_the_clean_face's_outermost_heavy_atom_ang": -0.1, "binding_energy_eV": {"r²SCAN": 99.66, "RPBE": 99.73, "PBEsol": 99.81}, "shifts": [{"from": "the substrate's own line", "eV": {"r²SCAN": 0.27, "RPBE": 0.23, "PBEsol": 0.23}, "initial-state_part_in_r²SCAN_eV": 0.31, "final-state_part_in_r²SCAN_eV": -0.04}], "in_r²SCAN": {"bader_charge_without_and_with_the_hole_e": [0.88, 0.04], "correction_for_the_hole's_images_already_included_eV": 0.0}}], "agreement_of_the_functionals": {"shifts_whose_sign_they_agree_on": 3, "shifts_whose_sign_they_disagree_on": 0, "other_shifts_within_0.1_eV_of_zero_in_one_or_more": 1, "their_mean_span": "0.17 eV, or 54% of the shifts' mean size"}, "clean_face's_top_atoms'_binding_energies_in_r²SCAN_eV": ["Si bonded to 3 Co and 3 Si, 0.0 Å deep: 98.54", "Si bonded to 4 Co and 3 Si, 1.4 Å deep: 99.23", "Si bonded to 4 Co, 2.9 Å deep: 99.33"], "structure": {"about": "In Å, with z along the outward normal. The atoms with lines are numbered, and the rest of the species and the slab's nearest atoms follow.", "cell_ang": [[11.259, 0.0, 0.0], [-5.629, 9.75, 0.0], [0.0, 0.0, 22.0]], "atoms": ["O1 0.00 0.00 0.00", "C2 1.06 -0.35 0.97", "C3 1.63 0.88 1.61", "Si4 0.20 -0.08 -1.87", "H 0.86 1.43 2.17", "H 2.07 1.53 0.86", "H 2.40 0.59 2.32", "H 1.79 -0.90 0.38", "H 0.59 -1.03 1.68", "H -0.52 0.78 0.25", "Co 0.23 -2.26 -2.51", "Co -1.67 1.01 -2.52", "Co 2.10 0.99 -2.51", "Si -1.67 -1.18 -3.20", "Si 0.22 2.10 -3.20", "Si 2.13 -1.19 -3.20", "Si 2.10 3.16 -1.79", "Si 3.97 -0.08 -1.78", "Si 2.08 -3.33 -1.78", "Si -1.67 3.15 -1.77"]}, "run_times": ["the ground state of a slab in VASP, in PBEsol and then RPBE and then r²SCAN (90 atoms): 2,049 s on 16 vCPUs (AMD EPYC).", "a core hole of a slab in VASP, in PBEsol and then RPBE and then r²SCAN, 4 runs (90 atoms): 1,926 to 2,362 s each on 16 vCPUs (AMD EPYC)."]}